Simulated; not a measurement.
{"formula": "ScFeC", "space_group": "C2/m", "property": "orbital make-up of the electronic states", "method": {"name": "r²SCAN, with Löwdin's projections of the states", "program": "our DFT code", "known_error": "In our tests on 61 crystals, our DFT code and VASP agreed within 0.05 eV on a centre and 1 point on a share nine times in ten, but another choice of orbitals often changes a share by 10 to 60% of itself, and typically moves a centre by 0.1 eV, or by 0.3 for an early metal's d and 0.7 for a metal's p."}, "notes": ["Our DFT code projects the states on free atoms' orbitals, made orthogonal by Löwdin's method, and our own script averages over energy, so counts and shares are approximate.", "A shell's centre is the mean energy of the middle 80% of its filled states, over all its element's atoms, and its marks are the means around their 10% and 90% points. Its count includes its share of the bonds, so a formally empty shell has one too.", "Energies are from the Fermi level, and states are counted down to −12 eV, or −17 for Sc 3d and C 2p. A shell may have gaps between its marks, so its centre is a mean and needn't be a level. Weight in a distant band can pull a mark far out, and the centre too.", "Densities of states are of both spins, and are converged to about 5%, except beside narrow peaks and in dips. Those at the Fermi level are averaged over about 0.1 eV, so beside a steep edge they take in its tail.", "The rest of the states lies in shells that aren't named, such as most elements' outer s, or in no orbital, as between the atoms. Most metals' empty p shells aren't projected on, so their neighbours' counts and shares take in part of that weight.", "The d shell of Sc is wide enough to take in part of the neighbours' states, so its weight in the filled states and at the Fermi level can be too high.", "The remaining notes are on the crystal's structure and ground state.", "r²SCAN puts the magnetic metals Cr, Fe and Co too low in energy beside many of their compounds, so one that has been made can seem unstable, most of all where that element is among its competing phases.", "r²SCAN can give a metal moments that are too large, or that the real one lacks, and can choose the wrong order."], "values": {"filled_shells": {"Sc 3d": {"electrons_per_atom": 1.9, "centre_eV": -2.6, "lower_mark_eV": null, "upper_mark_eV": -0.5}, "Fe 3d": {"electrons_per_atom": 6.7, "centre_eV": -2.72, "lower_mark_eV": -5.2, "upper_mark_eV": -0.8}, "C 2p": {"electrons_per_atom": 3.4, "centre_eV": -4.26, "lower_mark_eV": -5.9, "upper_mark_eV": -1.6}}, "states_at_the_fermi_level_per_eV_per_atom": 0.4, "mean_states_per_eV_per_atom_in_ranges_from_the_fermi_level": {"−1.5 to 0 eV": 0.64, "−0.3 to 0 eV": 0.38, "0 to 0.3 eV": 0.5, "0 to 1.5 eV": 0.67}, "shares_at_the_fermi_level_percent": {"Fe 3d": 49, "Sc 3d": 28, "C 2p": 16, "the rest": 7}, "states_at_the_fermi_level_per_eV_per_atom_of_its_element": {"Sc 3d": 0.33, "Fe 3d": 0.58, "C 2p": 0.19}}, "structure": {"cell": {"a": 9.067, "b": 3.064, "c": 5.916, "beta": 121.61}, "sites": [["Sc", "4i", 0.0744, 0, 0.344], ["Fe", "4i", 0.3103, 0, 0.9167], ["C", "4i", 0.3168, 0, 0.2823]], "relaxed_in": "r²SCAN", "starting_structure": "a calculated one from the Alexandria database"}, "ground_state": {"method": "r²SCAN", "program": "our DFT code", "energy_above_hull_meV_per_atom": 203, "magnetic_order": "antiferromagnetic"}, "notes_on_the_results": {"notes": ["Part of Sc 3d lies far down, among the s bands, which pull its lower mark down to −7.6 eV, so that isn't given as a value.", "Within 1.5 eV of the Fermi level the density of states, per eV and atom and averaged over about 0.1 eV, is highest (1.12) at −1.35 eV. It stays above half of that from −2.63 to −1.02 eV, which reaches beyond those 1.5 eV. Within 1.5 eV of the Fermi level it is lowest (0.38) at −0.10 eV."]}, "run_times": {"this_property": ["Our DFT code, r²SCAN single point with density of states (12 atoms, 12×12×12 k-mesh, 23×23×23 k-mesh for the density of states, spin-polarised): 6.8 min on 16 vCPUs (Intel Xeon)."]}}